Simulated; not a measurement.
{"formula": "Cu2ZnSnS4", "space_group": "I-4", "property": "relaxed structure and ground state", "method": {"name": "PBE0", "program": "dft", "in_general": "The crystal is relaxed with density functional theory in a plane-wave PAW code, using PBE0, a hybrid functional with a quarter of exact exchange, with spin. DFT starts from a learned potential's guess (PET-MAD or PET-OMat) where that lies near the starting structure, and from the starting structure too where the guess goes far. A few collinear magnetic orders are tried wherever a moment survives, and the relaxation keeps the starting symmetry unless such an order lowers it. All this is at 0 K, for perfectly ordered crystals, without zero-point energy, spin–orbit coupling, a Hubbard U or long-range dispersion forces. Here r²SCAN relaxes each crystal first and searches its magnetic orders. PBE0 then relaxes it again on a coarser k-mesh, and its energy is corrected to the usual mesh by the change that r²SCAN shows between the two. In HSE06, where we tested it, that leaves an error of about 2 meV per atom in an insulator, and up to 20 in a metal. Where both functionals give a crystal no moments and a gap of over 0.15 eV, and r²SCAN shows that the coarser mesh displaces its structure, that is corrected in the same way."}, "values": {"volume_Å3_per_atom": 20.16, "density_g_per_cm3": 4.53, "formation_energy_eV_per_atom": -0.599, "band_gap_eV": 2.1, "least_direct_gap_eV": 2.1, "magnetic_order": "none"}, "structure": {"cell": {"a": 5.45, "c": 10.856}, "sites": [["Cu", "2a", 0, 0, 0], ["Cu", "2c", 0, 0.5, 0.25], ["Zn", "2b", 0, 0, 0.5], ["Sn", "2d", 0, 0.5, 0.75], ["S", "8g", 0.2452, 0.2579, 0.3779]], "relaxed_in": "PBE0", "starting_structure": "a measured one from the Crystallography Open Database", "before_relaxation": {"space_group": "I-4", "cell": {"a": 5.434, "c": 10.85}, "sites": [["Cu", "2a", 0, 0, 0], ["Cu", "2c", 0, 0.5, 0.25], ["Zn", "2b", 0, 0, 0.5], ["Sn", "2d", 0, 0.5, 0.75], ["S", "8g", 0.2434, 0.2562, 0.3782]]}}, "measured": ["Measured at 293 K: a = 5.434 Å and c = 10.850 Å (Choubrac et al., Inorganic Chemistry, 2012; COD 4328658). The relaxed volume is 0.7% larger. In the measured cell, the relaxed fractional coordinates put every atom within 0.02 Å of its measured place."], "notes_on_the_results": {"notes": ["Relaxed Cu₂ZnSnS₄: space group I-4, 8 atoms in the primitive cell, 20.16 Å³ per atom, 4.53 g/cm³", "Neighbours: Cu1 has 4 S at 2.33 Å [CuS₄ tetrahedron]. Cu2 has 4 S at 2.34 Å [CuS₄ tetrahedron]. Zn has 4 S at 2.35 Å [ZnS₄ tetrahedron]. Sn has 4 S at 2.42 Å [SnS₄ tetrahedron]. S has 2 Cu at 2.33 and 2.34 Å, 1 Zn at 2.35 Å and 1 Sn at 2.42 Å. The shortest Cu–Cu distance is 3.85 Å, Cu–Zn 3.85 Å, Cu–Sn 3.85 Å and Zn–Sn 3.85 Å.", "Formation energy: −0.599 eV per atom, from fcc Cu (space group Fm-3m), hcp Zn (space group P6_3/mmc), grey Sn (space group Fd-3m) and orthorhombic S₈ (space group Fddd).", "Magnetism: no moments. No lower state with moments came from a search in r²SCAN, or from a start with high spins in PBE0.", "r²SCAN had relaxed the crystal to 19.83 Å³ per atom.", "Band gap (PBE0): 2.10 eV, direct, at Γ. On this structure r²SCAN's gap is 0.57 eV, and direct."]}, "run_times": {"this_calculation": ["r²SCAN single point, 5 runs (8 atoms): from 5 s (4×4×4 k-mesh) to 12 s (245 k-points) on 4 vCPUs, summing to 41 s.", "r²SCAN relaxation (8 atoms, 128 k-points, 4 steps): 16 s on 4 vCPUs (Intel Xeon Platinum 8488C).", "PBE0 single point, 3 runs (8 atoms): from 14 s (5×5×5 k-mesh) to 37 s (4×4×4 k-mesh, spin-polarised) on 16 vCPUs (AMD EPYC), summing to 72 s.", "PBE0 single point, 2 runs (8 atoms, 4×4×4 k-mesh): 30 s and 49 s (spin-polarised) on 16 vCPUs (AMD EPYC).", "PBEsol+U single point (8 atoms, 16 k-points, spin-polarised): 3 s on 4 vCPUs (AMD EPYC 9R45).", "PBE0 relaxation (8 atoms, 4×4×4 k-mesh, 5 steps): 29 s on 16 vCPUs (AMD EPYC).", "r²SCAN single point with band energies, 2 runs (8 atoms, 128 k-points): 6 s (bands at 3 k-points) and 17 s (bands at 126 k-points) on 4 vCPUs (AMD EPYC).", "PBE0 single point with band energies (8 atoms, 5×5×5 k-mesh, bands at 1 k-point): 34 s on 16 vCPUs (AMD EPYC).", "Together these used 63 vCPU-minutes."]}}